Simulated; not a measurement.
{"formula": "Mn5In3O12", "space_group": "P1", "property": "electric field gradients and quadrupole couplings", "method": {"name": "r²SCAN+U (U = 1.7 eV on Mn)", "program": "dft", "known_error": "In our tests on 74 crystals, none a known magnet or with a U, 83 quadrupole couplings lay typically 10% from the measured ones, but small ones can be far off, and in four salts with nearly degenerate d orbitals Fe's Mössbauer splittings were mostly 1.6 to 3 times too large."}, "notes": ["The gradients are for atoms at rest. Vzz is the tensor's principal value of largest size. A coupling is the size of eQVzz/h, for the isotope's tabulated quadrupole moment Q (Stone, IAEA, INDC(NDS)-0833, 2021). A site's number counts its element's sites in the structure's order.", "Spin–orbit coupling is left out, which can move the gradients at and beside In. In our tests it moved some heavy elements' by next to nothing, and Bi's in Bi₂Se₃ by over half.", "The gradients are those of the magnetic state, whose order, uneven filling of the orbitals or slight distortion can give a site a gradient or an asymmetry that the structure's symmetry forbids. Where it makes a site's atoms differ, the largest is given. An NQR line leaves out the hyperfine field of that order, which would split it.", "The remaining notes are on the crystal's structure and ground state.", "r²SCAN+U can choose the wrong magnetic order, or give one to a crystal that really has none."], "caution": "Some of these results are doubtful; see the notes after them.", "values": {"sites": {"Mn1": {"Vzz_1e21_V_per_m2": 0.92, "asymmetry": 0.33, "isotope": "55Mn", "quadrupole_coupling_size_MHz": 7.31, "highest_NQR_line_MHz": 2.15}, "Mn2": {"Vzz_1e21_V_per_m2": -0.92, "asymmetry": 0.57, "isotope": "55Mn", "quadrupole_coupling_size_MHz": 7.36, "highest_NQR_line_MHz": 2.09}, "Mn3": {"Vzz_1e21_V_per_m2": -4.04, "asymmetry": 0.84, "isotope": "55Mn", "quadrupole_coupling_size_MHz": 32.2, "highest_NQR_line_MHz": 8.75}, "Mn4": {"Vzz_1e21_V_per_m2": 0.86, "asymmetry": 0.75, "isotope": "55Mn", "quadrupole_coupling_size_MHz": 6.83, "highest_NQR_line_MHz": 1.88}, "Mn5": {"Vzz_1e21_V_per_m2": 1.29, "asymmetry": 0.48, "isotope": "55Mn", "quadrupole_coupling_size_MHz": 10.3, "highest_NQR_line_MHz": 2.96}, "In1": {"Vzz_1e21_V_per_m2": -8.61, "asymmetry": 0.91, "Vzz_axis": "towards a neighbouring O", "isotope": "115In", "quadrupole_coupling_size_MHz": 161, "highest_NQR_line_MHz": 24.9}, "In2": {"Vzz_1e21_V_per_m2": 8.25, "asymmetry": 0.77, "Vzz_axis": "along c", "isotope": "115In", "quadrupole_coupling_size_MHz": 154, "highest_NQR_line_MHz": 24.4}, "In3": {"Vzz_1e21_V_per_m2": 8.82, "asymmetry": 0.75, "Vzz_axis": "at 83° to its shortest bond (to O)", "isotope": "115In", "quadrupole_coupling_size_MHz": 165, "highest_NQR_line_MHz": 26.1}, "O1": {"Vzz_1e21_V_per_m2": -5.64, "asymmetry": 0.4, "isotope": "17O", "quadrupole_coupling_size_MHz": 3.49, "highest_NQR_line_MHz": 1.02}, "O2": {"Vzz_1e21_V_per_m2": 6.66, "asymmetry": 0.21, "isotope": "17O", "quadrupole_coupling_size_MHz": 4.12, "highest_NQR_line_MHz": 1.23}, "O3": {"Vzz_1e21_V_per_m2": 6.62, "asymmetry": 0.17, "isotope": "17O", "quadrupole_coupling_size_MHz": 4.1, "highest_NQR_line_MHz": 1.22}, "O4": {"Vzz_1e21_V_per_m2": -6.31, "asymmetry": 0.93, "isotope": "17O", "quadrupole_coupling_size_MHz": 3.9, "highest_NQR_line_MHz": 1.05}, "O5": {"Vzz_1e21_V_per_m2": 6.14, "asymmetry": 0.87, "isotope": "17O", "quadrupole_coupling_size_MHz": 3.8, "highest_NQR_line_MHz": 1.03}, "O6": {"Vzz_1e21_V_per_m2": -5.31, "asymmetry": 0.37, "isotope": "17O", "quadrupole_coupling_size_MHz": 3.29, "highest_NQR_line_MHz": 0.961}, "O7": {"Vzz_1e21_V_per_m2": 5.86, "asymmetry": 0.93, "isotope": "17O", "quadrupole_coupling_size_MHz": 3.63, "highest_NQR_line_MHz": 0.97}, "O8": {"Vzz_1e21_V_per_m2": 4.6, "asymmetry": 0.72, "isotope": "17O", "quadrupole_coupling_size_MHz": 2.85, "highest_NQR_line_MHz": 0.79}, "O9": {"Vzz_1e21_V_per_m2": 5.23, "asymmetry": 0.6, "isotope": "17O", "quadrupole_coupling_size_MHz": 3.24, "highest_NQR_line_MHz": 0.914}, "O10": {"Vzz_1e21_V_per_m2": 4.9, "asymmetry": 0.84, "isotope": "17O", "quadrupole_coupling_size_MHz": 3.03, "highest_NQR_line_MHz": 0.824}, "O11": {"Vzz_1e21_V_per_m2": 4.56, "asymmetry": 0.91, "isotope": "17O", "quadrupole_coupling_size_MHz": 2.82, "highest_NQR_line_MHz": 0.757}, "O12": {"Vzz_1e21_V_per_m2": -6.72, "asymmetry": 0.72, "isotope": "17O", "quadrupole_coupling_size_MHz": 4.16, "highest_NQR_line_MHz": 1.15}}}, "structure": {"cell": {"a": 5.119, "b": 5.329, "c": 7.789, "alpha": 89.85, "beta": 88.8, "gamma": 89.76}, "sites": [["Mn", "1a", 0, 0, 0], ["Mn", "1a", 0.0034, 0.9987, 0.5072], ["Mn", "1a", 0.0181, 0.4478, 0.7612], ["Mn", "1a", 0.4959, 0.4978, 0.002], ["Mn", "1a", 0.5006, 0.4983, 0.5096], ["In", "1a", 0.4789, 0.9399, 0.7485], ["In", "1a", 0.523, 0.0593, 0.2624], ["In", "1a", 0.9745, 0.5587, 0.2453], ["O", "1a", 0.1279, 0.9374, 0.2719], ["O", "1a", 0.191, 0.6937, 0.9457], ["O", "1a", 0.1979, 0.7024, 0.5841], ["O", "1a", 0.3075, 0.1931, 0.9316], ["O", "1a", 0.3135, 0.1906, 0.559], ["O", "1a", 0.37, 0.4393, 0.2381], ["O", "1a", 0.6246, 0.56, 0.7727], ["O", "1a", 0.6972, 0.7973, 0.0813], ["O", "1a", 0.7002, 0.7963, 0.443], ["O", "1a", 0.7984, 0.2962, 0.0689], ["O", "1a", 0.8032, 0.2951, 0.4262], ["O", "1a", 0.8746, 0.0626, 0.7372]], "relaxed_in": "r²SCAN+U (U = 1.7 eV on Mn)", "starting_structure": "a calculated one from the Alexandria database"}, "ground_state": {"method": "r²SCAN+U", "program": "dft", "energy_above_hull_meV_per_atom": 58, "magnetic_order": "ferromagnetic", "kind_of_order_is_decided_in_this_method": false}, "notes_on_the_results": {"notes": ["By Löwdin's projections, In1's p orbital along the axis of Vzz holds 0.44 electrons, and the two across it 0.41 each on average; In2's p orbital along the axis of Vzz holds 0.40 electrons, and the two across it 0.41 each on average; In3's p orbital along the axis of Vzz holds 0.41 electrons, and the two across it 0.42 each on average. These counts move charge from anions to cations, so they compare only between sites with like neighbours, and to about 0.03 electron. In our tests an imbalance of under 0.2 electron followed the gradient poorly.", "At Mn1, Mn2, Mn3, Mn4, Mn5, O1, O2, O3, O4, O5, O6, O7, O8, O9, O10, O11 and O12, a coarser mesh of k-points may change the gradient by up to a quarter, or by 0.04 × 10²¹ V/m² where it is small.", "Where the asymmetry is near 1, Vzz's sign and axis say little.", "The remaining notes are on the crystal's structure and ground state.", "The magnetic order is undecided, since the lowest states are too close to rank with confidence.", "The electrons with a U may settle in several states, and this is the lowest that a search found in this cell.", "The crystal comes out as a metal with its U, which suits insulators: a U favours moments, and an order of charges or orbitals that would open a gap can be missed."]}, "run_times": {"this_property": ["r²SCAN+U single point with electric field gradients, 2 runs (20 atoms, spin-polarised): 3.9 min (420 k-points) and 5.7 min (864 k-points) on 16 vCPUs (AMD EPYC).", "r²SCAN+U single point (20 atoms, 448 k-points, spin-polarised): 3.6 min on 16 vCPUs (AMD EPYC).", "Together these used 3.5 vCPU-hours."]}}